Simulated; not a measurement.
{"formula": "AlP3N3HBr4Cl6", "space_group": "P-1", "property": "spin–orbit splittings at the band edges", "method": {"name": "r²SCAN with spin–orbit coupling", "program": "dft", "known_error": "In our tests on 11 semiconductors with no atom heavier than tellurium, r²SCAN's split-off energies were typically 5% under the measured ones (in Carrier and Wei, arXiv:cond-mat/0403409), while its gaps are usually too narrow, and its spin splittings have had only one test against measurement (Sakano et al., arXiv:1205.3005)."}, "notes": ["The bands, and so the gap, were made self-consistent with spin–orbit coupling, with no atom moved.", "The crystal has an inversion, which with time reversal keeps every level twofold, so no band's spins are split.", "Coordinates of k are in the reciprocal axes of the conventional cell.", "The remaining notes are on the crystal's structure and ground state.", "In a crystal of molecules, the gap in r²SCAN+rVV10 was typically 35 to 45% narrower than by G₀W₀ in our tests."], "caution": "The crystal's structure or ground state is in some doubt; see the notes after the results.", "structure": {"cell": {"a": 7.617, "b": 9.842, "c": 12.335, "alpha": 84.59, "beta": 85.08, "gamma": 73.24}, "sites": [["Al", "2i", 0.1982, 0.2483, 0.1743], ["P", "2i", 0.1395, 0.2451, 0.6849], ["P", "2i", 0.4044, 0.3533, 0.7846], ["P", "2i", 0.4832, 0.2356, 0.582], ["N", "2i", 0.1998, 0.3255, 0.7821], ["N", "2i", 0.3031, 0.1845, 0.6023], ["N", "2i", 0.4804, 0.6753, 0.3259], ["H", "2i", 0.0967, 0.3744, 0.8377], ["Br", "2i", 0.029, 0.2573, 0.3394], ["Br", "2i", 0.0733, 0.1482, 0.05], ["Br", "2i", 0.1875, 0.4795, 0.1039], ["Br", "2i", 0.5013, 0.123, 0.1952], ["Cl", "2i", 0.0346, 0.0965, 0.7564], ["Cl", "2i", 0.07, 0.6148, 0.3844], ["Cl", "2i", 0.3039, 0.9324, 0.44], ["Cl", "2i", 0.3556, 0.5512, 0.8214], ["Cl", "2i", 0.5315, 0.2359, 0.9091], ["Cl", "2i", 0.5227, 0.6495, 0.5603]], "relaxed_in": "r²SCAN+rVV10", "starting_structure": "a calculated one from the Materials Cloud three-dimensional crystals database, as copied in the data set Massive Atomic Diversity"}, "values": {"r²SCAN_gap_without_the_coupling_eV": 3.77, "r²SCAN_gap_with_the_coupling_eV": 3.71, "valence_top_at": "zone-boundary point k = (0.5, 0.5, 0)", "conduction_bottom_at": "near k = (0.08, 0.48, −0.42)", "valence_spin_splitting_meV": 0, "valence_spin_splitting_coefficient_α_eV_Å": 0, "conduction_spin_splitting_meV": 0, "conduction_spin_splitting_coefficient_α_eV_Å": 0}, "ground_state": {"method": "r²SCAN+rVV10", "program": "dft", "energy_above_hull_meV_per_atom": 13, "magnetic_order": "none"}, "notes_on_the_results": {"notes": ["Without the coupling, neither edge is a threefold level that lies clear of the other bands, so no split-off energy is given.", "The remaining notes are on the crystal's structure and ground state.", "The crystal's relaxation moved far from the starting structure."]}, "run_times": {"this_property": ["r²SCAN single point, 2 runs (36 atoms): 14 s (12 k-points) and 35 s (60 k-points) on 16 vCPUs (Intel Xeon).", "r²SCAN single point with band energies, 2 runs (36 atoms, 12 k-points): 29 s (bands at 70 k-points) and 69 s (bands at 89 k-points) on 16 vCPUs.", "r²SCAN+SOC single point with band energies (36 atoms, 12 k-points, with a search for the band edges over many further k-points): 52 s on 16 vCPUs (Intel Xeon).", "Together these used 53 vCPU-minutes."]}}